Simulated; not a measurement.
{"formula": "Nb5Te4", "space_group": "I4/m", "property": "dilute substitutional solute", "of": {"solute": "Si"}, "method": {"name": "r²SCAN supercell, relaxed in a fixed cell and corrected for its strain", "program": "dft", "known_error": "In pure non-magnetic metals, plain r²SCAN missed 22 measured heats of solution by 0.13 eV on average and up to 0.5, 32 changes of volume by 0.6 Å³ and up to 3.8, with transition metals' the worst, and 18 bindings with a vacancy by 0.07 eV and up to 0.2, and all three heats at saturation were 0.3 to 0.7 eV too high; no compound was checked."}, "notes": ["One atom of Si took the place of one of Te or Nb in a supercell of 54 atoms that repeats every 10.4 Å, and the atoms were relaxed in the fixed cell. Each of three unlike sites was calculated.", "An element's sites are numbered in the order in which the structure lists them.", "The values leave out spin–orbit coupling.", "The remaining notes are on the crystal's structure and ground state.", "A real form can lie above another if it is made at high pressure or temperature. DFT can also misrank two forms, as r²SCAN puts rutile above anatase, and hcp Co above bcc."], "values": {"replaces": "Te", "heat_of_solution_from_its_element_eV": -1.01, "chemical_potential_of_the_replaced_atom_for_that_heat_from_its_element_eV": -1.03, "heat_of_solution_at_saturation_eV": 1.4, "change_of_volume_Å3_per_solute_atom": -5.4}, "structure": {"cell": {"a": 10.377, "c": 3.709}, "sites": [["Nb", "2a", 0, 0, 0], ["Nb", "8h", 0.3131, 0.382, 0], ["Te", "8h", 0.0624, 0.2844, 0]], "relaxed_in": "r²SCAN", "starting_structure": "a measured one from the Crystallography Open Database"}, "ground_state": {"method": "r²SCAN", "program": "dft", "energy_above_hull_meV_per_atom": 17, "magnetic_order": "none"}, "notes_on_the_results": {"notes": ["Its heat of solution on Te is −1.01 eV, counted from Si (space group Fd-3m), so dissolving it gives off heat. That is for the growth of the host that favours the solute most, with a chemical potential, counted from the element at 0 K, of −1.03 eV for Te, in equilibrium with elemental Nb and solid Nb₉Te₈ (structure by analogy). The heat would be −0.07 eV on Nb1 and 1.79 eV on Nb2, in the growth that favours each. At saturation the heat on Te is 1.40 eV, with chemical potentials, counted from the elements at 0 K, of −2.42 eV for Si and −1.03 eV for Te, in equilibrium with elemental Nb, solid Nb₉Te₈ (structure by analogy) and solid Nb₄SiTe₄ from the Materials Project. That heat depends on how stable solid Nb₉Te₈ really is, for which only a predicted structure was used. The higher the heat at saturation, the less dissolves.", "With the Si on Te, relaxing moves the nearest atoms: 6 Nb by between 0.18 Å inwards and 0.03 Å outwards. The Si ends 0.24 Å off the site, and as nearest neighbours has 6 Nb at 2.61 to 2.84 Å. By the cell's stress and the host's bulk modulus, each atom of Si would shrink the crystal by 5.4 Å³, or 24% of a mean atom's volume. This state has no moments, and no run started with one on the solute.", "On Nb1 the Si would change the volume by +13.9 Å³, and has 8 Nb at 2.61 Å and 4 Te at 3.33 Å. On Nb2 it would change the volume by +6.3 Å³, ends 0.62 Å off the site, and has 4 Nb at 2.58 to 2.87 Å and 4 Te at 2.85 Å.", "No site between the atoms was calculated. Each cell was relaxed again after the Si had been pushed 0.3 Å off its place, so that no symmetry could hold it. That gained no more than 0.02 eV. A lower form may still have been missed. Zero-point motion and the entropy of vibrations are left out.", "The remaining notes are on the crystal's structure and ground state.", "The crystal lies 17 meV per atom above another structure of this formula, one from the Materials Project in space group I4/m too, with much the same sites but 8% larger in volume."]}, "run_times": {"this_property": ["Choice of a supercell: 3 s on 16 vCPUs (AMD EPYC).", "r²SCAN single point (9 atoms, 768 k-points): 9 s on 16 vCPUs (AMD EPYC).", "r²SCAN single point, 9 runs: from 11 s (9 atoms, 768 k-points) to 2.8 min (54 atoms, 128 k-points) on 16 vCPUs (AMD EPYC), summing to 13 min.", "r²SCAN relaxation in a fixed cell, 10 runs (54 atoms, 3×3×3 k-mesh): from 32 s (6 steps) to 6.0 min (spin-polarised, 8 steps) on 16 vCPUs (AMD EPYC), summing to 19 min.", "Together these used 8.6 vCPU-hours.", "Its runs, timed or not, include those on the perfect crystal, but not any shared ones behind its elements' energies and its competing phases."]}}